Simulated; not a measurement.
{"formula": "CdTe", "space_group": "F-43m", "property": "core-level shift in X-ray photoemission", "of": {"line": "Te 3d", "reference": "NiTe₂, in space group 164"}, "method": {"name": "r²SCAN without spin–orbit coupling, with a core electron taken out of one atom in a supercell of 32 atoms, and the valence electrons relaxed (ΔSCF). Our own script subtracts the reference crystal's result", "program": "VASP 6.6.1, with our DFT code and pydefect 0.10.1 for a charged supercell's images", "known_error": "In our tests on 31 lines of mostly covalent crystals with a gap and no oxygen or halogen, it missed the measured shifts by 0.3 eV on average, usually too high, and by about 0.9 in diamond, AlN and ZnS, while in ionic oxides most shifts were about 1 eV too high."}, "notes": ["The hole leaves the supercell charged. The screening part includes a correction of +0.27 eV for its periodic images, with the electrons' permittivity of 7.5 that our DFT code gives in r²SCAN.", "Counted from the valence band's top, as the known error's measurements of such crystals are too, a shift tells as much of that top as of the atom's charge. Counted from the Fermi level, as most spectra are, the line would lie higher by up to that top's real distance from the conduction band. The top is r²SCAN's, whose error differs between kinds of state, so a small shift between two crystals with unlike tops may be the functional's.", "If the valence band's top is mainly of the p states of Te, spin–orbit coupling would raise it, and the shift with it, by tenths of an eV.", "A positive shift is a higher binding energy than the reference's. The initial-state part is from the level's depth in the ground state, and the screening part is positive where the hole is screened less well than in the reference. Satellites, vibrations and surfaces are left out.", "The level's depth is from the crystal's own cell, and the screening part from two runs of the supercell with the same settings, with the hole and without. There the hole's atom is a species of its own, and the others may have softer PAW files.", "The reference was calculated at its measured structure.", "The remaining notes are on the crystal's structure and ground state.", "Without spin–orbit coupling, a narrow gap in r²SCAN+rVV10 of a compound of Sb, Te, Hg or Tl can be too wide as well as too narrow.", "With spin–orbit coupling a gap in r²SCAN+rVV10 is usually too narrow, so it needn't be nearer the real one than the gap without."], "values": {"binding_energy_from_the_valence_band_top_eV": 572.02, "binding_energy_shift_eV": -0.6, "initial_state_part_eV": -1.51, "screening_part_eV": 0.91, "counted_from": "the valence band's top", "reference_counted_from": "the Fermi level"}, "structure": {"cell": {"a": 6.52}, "sites": [["Cd", "4a", 0, 0, 0], ["Te", "4c", 0.25, 0.25, 0.25]], "relaxed_in": "r²SCAN+rVV10", "starting_structure": "a measured one from the Crystallography Open Database"}, "ground_state": {"method": "r²SCAN+rVV10", "program": "our DFT code", "energy_above_hull_meV_per_atom": 0, "magnetic_order": "none"}, "run_times": {"this_property": ["Our DFT code, r²SCAN DFPT permittivity and Born charges with their ground state (2 atoms, 7×7×7 k-mesh, 10×10×10 k-mesh for the density and further k-points of its own for the field's response): 26 s on 4 vCPUs (AMD EPYC).", "pydefect, image-charge correction: 1 s on 4 vCPUs (AMD EPYC).", "Its runs, timed or not, include those on its reference."]}}